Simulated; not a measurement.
{"property": "XPS core-level shifts at a defect", "host": "bulk hexagonal BN", "formula": "BN", "space_group": "P6_3/mmc", "defect": "Be on a site of B next to C on a site of B", "symbol": "Be_B–C_B(0)", "charge": 0, "series": ["Core-level shifts of Be in bulk hexagonal BN", "Core-level shifts of C in bulk hexagonal BN", "Core-level shifts of the host's atoms around a guest on a site of B next to C on a site of B in bulk hexagonal BN"], "method": "Every value is calculated by DFT, and not measured, in the plane-wave PAW program VASP 6.6.1. The cell has 168 sites, on the measured lattice (Wyckoff, Crystal Structures, volume 1, 1963), with one mean-value k-point, a cutoff of 410 eV and the PAW files B_GW, Be_GW, C and N. The start is the lowest state of this charge in an earlier search of many sites, shapes and spins, in r²SCAN and HSE06. Its relaxation is in the meta-GGA r²SCAN, as a closed shell. That state's bonds, charges and core levels are used to choose at most three atoms, within 5.5 Å of the defect. On that structure, r²SCAN, the screened hybrid HSE06 and the GGA PBEsol give each one's binding energy as the difference of two total energies (ΔSCF), without and with a whole core hole. Its electron leaves the cell, the valence electrons relax, and the atoms and the other core electrons are held. The hole has no spin, and there is no spin–orbit coupling. Such an energy holds a constant of the PAW file, so only its shift is given, from a reference in the same supercell. Our own code aligns each cell with the perfect one by its far atoms' core levels, and takes out the potential of a charged defect's images, as Kumagai and Oba's point charges (Phys. Rev. B 89, 195205) in the crystal's calculated static permittivity. Bader charges are from critic2, with the smooth valence density summed in the whole density's basins, so they can differ from all-electron ones. The warm-ups start from neutral atoms' density, which in a charged cell draws a harmless warning from VASP's mixer (BRMIX).", "definitions": "A positive shift is to a higher binding energy. It's that between two peaks of one sample, with one Fermi level, in the limit of few defects. A defect that moves the Fermi level also moves all the peaks together, which isn't counted. A charged defect's own potential is counted, with no screening by free carriers or by a nearby defect of the other sign. The initial-state part is from the Kohn–Sham core level in the ground state, and the screening part is the rest, which is negative where the electrons screen the hole better than at the reference. The final state is the one that an SCF with a closed shell reached, and there are no satellites, widths or intensities. Few atoms lie beside a dilute defect, so a shift doesn't show that its peak could be seen. A small v is a vacancy.", "lab_check": "This method missed its lab check, whose mark was a mean miss of 25%. On 36 shifts of a host's atom with one or two known bonds changed, r²SCAN's mean miss was 0.63 eV, or 56% of the measured shifts' mean size (59% in HSE06 and 52% in PBEsol). Of the 34 that were measured at 0.3 eV or more, it gave 33 the right sign and 1 almost no shift, but it gave the smaller shift of Si–H in silicon the wrong sign. All are lines of O, C, Si, Ge or As, so no metal's line was checked, and none was measured at a lone defect in a bulk crystal. They are of the same bond at a surface, at an interface or in a film, where its strain, screening and charge differ. Our shift was too large in 13 of the 14 where our defect was charged (mostly O–H), and too small in 15 of the 22 where it was neutral. On 6 shifts between two forms of a guest, mostly in heavily doped or implanted samples, r²SCAN's mean miss was 2.55 eV (89%), with every sign right. Most of that miss is from two shifts in SiO₂ between forms of opposite charge, which it made about 2.5 times too large.", "known_error": "In our tests in r²SCAN, a cell about twice as large moved 35 shifts at 16 charged defects by a mean 0.02 eV (1.5% of their mean size) and at most 0.08, and 12 shifts at 6 neutral ones by a mean 0.04 eV (6%) and at most 0.15, at a deep defect in silicon. A cutoff of 600 eV with harder PAW files for the light elements moved 20 shifts by a mean 0.01 eV (0.7%). Like atoms' core levels in the perfect cells differ by up to 0.04 eV, and mostly by under 0.01, so a shift of under 0.1 eV means little. Searching 61 defects again, with three times the random moves, found a lower state at 7 of their 183 stable charges (4%).", "notes": ["For Be 1s, r²SCAN's initial-state shifts are rough, and so are its screening parts. The whole shifts aren't affected."], "lines": [{"line": "Be 1s", "atom": "Be1", "which": "the defect's own Be", "neighbours_in_r²SCAN": "3 N at 1.53 to 1.59 Å", "Bader_charge_in_r²SCAN_e": 1.66, "against": "the line of Be_B(-1) in the same crystal", "shift_eV": {"r²SCAN": 1.44, "HSE06": 1.46, "PBEsol": 1.39}, "agreement_between_methods": "The three methods agree on the sign. They span 0.07 eV, or 5% of their mean size.", "parts_in_r²SCAN_eV": {"screening": 0.0}, "alignment_and_images_included_in_r²SCAN_eV": 0.68, "reference_sites_in_r²SCAN": [{"neighbours": "3 N at 1.55 Å", "Bader_charge_e": 1.66}]}, {"line": "C 1s", "atom": "C2", "which": "the defect's own C", "neighbours_in_r²SCAN": "3 N at 1.33 to 1.39 Å", "Bader_charge_in_r²SCAN_e": 1.66, "against": "the line of C_N(-1) in the same crystal", "shift_eV": {"r²SCAN": 9.0, "HSE06": 9.29, "PBEsol": 8.46}, "agreement_between_methods": "The three methods agree on the sign. They span 0.83 eV, or 9% of their mean size.", "parts_in_r²SCAN_eV": {"initial_state": 8.87, "screening": 0.13}, "alignment_and_images_included_in_r²SCAN_eV": 0.69, "reference_sites_in_r²SCAN": [{"neighbours": "3 B at 1.46 Å", "Bader_charge_e": -2.5}]}, {"line": "N 1s", "atom": "N3", "which": "the N whose bonds the defect changes most, or one of several such, which is on or near a site of its own, 1.3 Å from the nearest part of the defect", "neighbours_in_r²SCAN": "1 C at 1.33 Å, 1 B at 1.46 Å and 1 Be at 1.59 Å", "Bader_charge_in_r²SCAN_e": -1.83, "against": "the line of N in the perfect crystal", "shift_eV": {"r²SCAN": 0.4, "HSE06": 0.41, "PBEsol": 0.35}, "agreement_between_methods": "The three methods agree on the sign. They span 0.06 eV, or 16% of their mean size.", "parts_in_r²SCAN_eV": {"initial_state": 0.48, "screening": -0.08}, "alignment_and_images_included_in_r²SCAN_eV": 0.0, "reference_sites_in_r²SCAN": [{"neighbours": "3 B at 1.45 Å", "Bader_charge_e": -2.22}]}], "structure_in_r²SCAN": {"shape": "One Be lies on a 3-fold site of B, with 3 N at 1.53 to 1.59 Å. One C lies on a 3-fold site of B, with 3 N at 1.33 to 1.39 Å. Those two atoms are 2.54 Å apart.", "largest_force_eV_per_Å": 0.02, "nearest_and_most_shifted_atoms": {"columns": "atom, x, y and z (Å from the defect's middle), Bader charge (e), and initial-state shift (eV; B 1s, Be 1s, C 1s and N 1s) from its own site in the perfect crystal, or for one of the defect's own atoms from its reference", "rows": ["C2 -1.268 -0.018 0.000 +1.66 +8.87", "N3 -0.141 -0.716 0.000 -1.83 +0.48", "N4 -2.476 -0.691 0.001 -1.85 +1.66", "N5 -1.251 1.375 0.000 -1.81 +1.56", "N6 1.271 1.549 0.001 -2.24 -1.47", "N7 2.596 -0.761 -0.001 -2.25 -1.64", "B8 -2.488 -2.174 0.001 +2.21 +0.59", "B9 -0.032 -2.169 0.001 +2.22 +0.29", "B10 0.039 2.180 0.001 +2.21 -0.07", "B11 -3.755 0.021 0.001 +2.22 +0.55", "B12 -2.500 2.151 0.001 +2.22 +0.56", "B13 3.790 -0.008 0.000 +2.22 -0.68", "B14 2.524 2.205 0.000 +2.22 -0.59", "B15 2.546 -2.159 0.000 +2.22 -0.59", "N16 1.246 -2.861 0.000 -2.21 +0.01"]}, "references": {"Be_B(-1)": "One Be lies on a 3-fold site of B, with 3 N at 1.55 Å.", "C_N(-1)": "One C lies on a 3-fold site of N, with 3 B at 1.46 Å."}, "primitive_cell_Å": ["2.5040 0.0000 0.0000", "-1.2520 2.1685 0.0000", "0.0000 0.0000 6.6610"], "supercell_matrix": [[-2, 3, -1], [-2, 3, 1], [5, 3, -1]], "nearest_image_Å": 12.8}, "run_times": ["r²SCAN relaxation in VASP, with core levels and a triplet's single point, 3 runs (168 atoms): 270 to 323 s each on 16 vCPUs (AMD EPYC, Intel Xeon).", "r²SCAN relaxation of the perfect cell in VASP, with core levels (168 atoms): 107 s on 16 vCPUs (AMD EPYC).", "r²SCAN single point in VASP, and its Bader charges in critic2, 4 runs (168 atoms): 111 to 213 s each on 16 vCPUs (AMD EPYC, Intel Xeon).", "r²SCAN single points without a core hole and with each, in VASP, from a semilocal warm-up, 4 runs (168 atoms): 161 to 498 s each on 16 vCPUs (AMD EPYC, Intel Xeon).", "HSE06 single point without a core hole, in VASP, from a semilocal warm-up, 4 runs (168 atoms): 433 to 571 s each on 16 vCPUs (AMD EPYC, Intel Xeon).", "HSE06 single point with a core hole, in VASP, from a semilocal warm-up, 6 runs (168 atoms): 451 to 492 s each on 16 vCPUs (AMD EPYC, Intel Xeon).", "PBEsol single points without a core hole and with each, in VASP, from a semilocal warm-up, 4 runs (168 atoms): 121 to 212 s each on 16 vCPUs (AMD EPYC, Intel Xeon).", "PBEsol single point without a core hole, in VASP, from a semilocal warm-up (168 atoms): 57 s on 16 vCPUs (AMD EPYC)."]}